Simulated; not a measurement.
{"formula": "Zr5Sn4", "space_group": "P6_3/mcm", "property": "electric field gradients and quadrupole couplings", "method": {"name": "r²SCAN", "program": "dft", "known_error": "In our tests on 74 crystals, 83 quadrupole couplings of various elements lay typically 10% from the measured ones, and within 25% four times in five, though small ones can be far off."}, "notes": ["Spin–orbit coupling is left out, which can move the gradients at and beside Sn. In our tests it moved some heavy elements' by next to nothing, and Bi's in Bi₂Se₃ by over half."], "caution": "Some of these results are doubtful; see the notes after them.", "structure": {"cell": {"a": 8.825, "c": 5.957}, "sites": [["Zr", "4d", "1/3", "2/3", 0], ["Zr", "6g", 0.2796, 0, 0.25], ["Sn", "2b", 0, 0, 0], ["Sn", "6g", 0.6126, 0, 0.25]], "relaxed_in": "r²SCAN", "starting_structure": "a calculated one from the Materials Project"}, "values": {"sites": null}, "ground_state": {"method": "r²SCAN", "program": "dft", "energy_above_hull_meV_per_atom": 0, "magnetic_order": "none"}, "notes_on_the_results": {"notes": ["The gradients are for atoms at rest. Vzz is the tensor's principal value of largest size, in 10²¹ V/m², and η its asymmetry. C_Q is the size of eQVzz/h, for ⁹¹Zr, which has spin 5/2 and Q = −176 mb (Stone, IAEA, INDC(NDS)-0833, 2021). A site's number counts its element's sites in the structure's order. None is given as a value, since a gradient at Zr didn't settle.", "The gradient at Zr1 didn't settle, since its Vzz of about +0.12 changes by 0.12 on a coarser mesh of k-points.", "At Zr2, Vzz = +1.58 along c and η = 0.47, so ⁹¹Zr has C_Q = 6.74 MHz and its highest NQR line at 1.94 MHz.", "Vzz at other sites: Sn1 +17.2, Sn2 −6.75 (with η = 0.88, so of unsure sign).", "At another element's site that isn't called unsure, a coarser mesh of k-points may change the gradient by up to a quarter, or by 0.04 × 10²¹ V/m² where it is small.", "The remaining notes are on the crystal's structure and ground state.", "Learned potentials relaxed some other structures of this formula and put them higher, and DFT didn't calculate them, so one may still be lower."]}, "run_times": {"this_property": ["r²SCAN single point with electric field gradients, 2 runs (18 atoms): 9 s (324 k-points) and 18 s (704 k-points) on 16 vCPUs (AMD EPYC)."]}}